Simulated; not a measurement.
{"formula": "NaSr2CeF8", "space_group": "I-4m2", "property": "band gap", "method": {"name": "HSE06, without phonons or spin–orbit coupling", "program": "dft", "known_error": "We have no test on such magnets, and in our tests on 44 magnetic insulators of 3d metals HSE06 missed the measured gap by 0.7 eV on average."}, "notes": ["The least direct gap is taken within one spin.", "Coordinates of k are in the reciprocal axes of the conventional cell.", "The remaining notes are on the crystal's structure and ground state.", "r²SCAN+U can choose the wrong magnetic order, or give one to a crystal that really has none."], "caution": "The crystal's structure or ground state is in some doubt; see the notes after the results.", "structure": {"cell": {"a": 5.718, "c": 11.411}, "sites": [["Na", "2a", 0, 0, 0], ["Sr", "2b", 0, 0, 0.5], ["Sr", "2c", 0, 0.5, 0.25], ["Ce", "2d", 0, 0.5, 0.75], ["F", "16j", 0.243, 0.2551, 0.6285]], "relaxed_in": "r²SCAN+U (U = 1 eV on Ce)", "starting_structure": "a calculated one from the Alexandria database"}, "values": {"band_gap_eV": 4.77, "gap_type": "indirect, but nearly direct", "valence_top_at": "zone-boundary point k = (0.5, 0.5, 0)", "conduction_bottom_at": "zone-boundary point k = (0.5, 0, 0.5)", "least_direct_gap_eV": 4.78, "least_direct_gap_at": "zone-boundary point k = (0.5, 0, 0.5)", "sizes_of_the_largest_moments_within_atomic_spheres_μB": {"Ce": 0.95}}, "ground_state": {"method": "r²SCAN+U", "program": "dft", "energy_above_hull_meV_per_atom": 17, "band_gap_eV": 2.03, "magnetic_order": "ferromagnetic", "kind_of_order_is_decided_in_this_method": false}, "notes_on_the_results": {"notes": ["Both edges belong to the majority spin.", "HSE06 was started in more than one way, since it can stay in whichever state of an open shell it begins with.", "The run that is given began from a filling of the orbitals that a search in PBEsol+U had found, with a U on the d or f orbitals in its semilocal first stage alone.", "It ends 11 meV per atom below the state that HSE06 reaches from r²SCAN+U's moments alone, on the same structure.", "Its orbitals have less symmetry than the structure, which wasn't relaxed in that state.", "A distortion would probably widen the gap, and an edge may lie at only some of the k-points that the structure makes equivalent.", "The remaining notes are on the crystal's structure and ground state.", "The magnetic order is undecided, since the lowest states are too close to rank with confidence.", "An order of the f orbitals strains the crystal by up to 0.5% and shifts atoms by up to 0.02 Å, which is averaged out in the structure that is given."]}, "run_times": {"this_property": ["HSE06 single point with band energies, 3 runs (12 atoms, 45 k-points, spin-polarised): from 2.9 min (bands at 1 k-point) to 3.6 min (bands at 4 k-points) on 16 vCPUs (Intel Xeon), summing to 9.3 min.", "PBEsol+U single point (12 atoms, 16 k-points, spin-polarised): 32 s on 4 vCPUs (Intel Xeon).", "PBEsol+U single point (12 atoms, 16 k-points, spin-polarised): 4 s on 16 vCPUs (Intel Xeon).", "PBEsol+U search for the lowest filling of the orbitals (12 atoms, 16 k-points, spin-polarised, light settings): 43 s on 4 vCPUs (Intel Xeon).", "Together these used 2.6 vCPU-hours."]}}